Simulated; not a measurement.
{"formula": "CaI2·2H2O", "space_group": "C2/m", "property": "refractive index and optical absorption", "method": {"name": "r²SCAN+rVV10 by independent particles, moved to HSE06's gap, without excitons, local fields, phonons or spin–orbit coupling", "program": "dft", "known_error": "In our tests on 54 crystals with direct gaps over 1.2 eV, it missed the refractive index measured below the gap by 3% on average, while Abbe numbers were about a quarter too high, and absorption near the edge was often only half the measured."}, "notes": ["Local fields would lower the index and the absorption most for light polarised perpendicular to its chains. If p, d or f levels of I form a band edge, spin–orbit coupling mixes them, which can shrink the spread between polarisations.", "The remaining notes are on the crystal's structure and ground state.", "The gap in r²SCAN+rVV10 is typically 20 to 30% too narrow, by our tests.", "With spin–orbit coupling a gap in r²SCAN+rVV10 is usually too narrow, so it needn't be nearer the real one than the gap without."], "caution": "Some of these results are doubtful; see the notes after them.", "structure": {"cell": {"a": 8.577, "b": 9.366, "c": 4.432, "beta": 97.47}, "sites": [["Ca", "2a", 0, 0, 0], ["O", "4g", 0, 0.2458, 0], ["H", "8j", 0.0679, 0.3085, 0.1341], ["I", "4i", 0.2598, 0, 0.5565]], "relaxed_in": "r²SCAN+rVV10", "starting_structure": "a calculated one, made by putting other elements into a structure from the Materials Project or the Crystallography Open Database and relaxing it with the learned potential PET-OMat"}, "values": {"refractive_index_at_long_wavelengths": 1.76, "electronic_permittivity": 3.1, "refractive_index_at_589_nm": 1.8, "refractive_index_at_589_nm_by_polarisation": {"along b": 1.74, "at 39° from c": 1.78, "at 47° from a": 1.87}, "birefringence_at_long_wavelengths": 0.117, "birefringence_at_589_nm": 0.13, "abbe_number": 28, "onset_of_direct_absorption_at_1_per_μm_eV": 5.27, "onset_above_band_gap_eV": 0.12, "onset_of_direct_absorption_at_10_per_μm_eV": 5.53, "direct_absorption_at_589_nm_per_μm": 0, "efficiency_of_an_ideal_solar_cell_0.5_μm_thick_by_direct_absorption_percent": 0.0}, "ground_state": {"method": "r²SCAN+rVV10", "program": "dft", "energy_above_hull_meV_per_atom": 3, "magnetic_order": "none"}, "notes_on_the_results": {"notes": ["Every transition is moved up by 0.56 eV, which makes the least direct gap 5.20 eV, as in HSE06. The band gap in HSE06 is 5.15 eV, and without phonons nothing is absorbed between the two.", "The transition across r²SCAN+rVV10's least direct gap, at Γ, is allowed: its Kane energy 2|p|²/m is 2.44 eV, as a mean over polarisations. Another strong transition lies only 0.10 eV higher, and isn't counted.", "Some polarisation reaches 1 per μm at 5.22 eV, and at 5.47 eV all of them do, a spread of 0.25 eV. The first polarisation lies at 14° from a and the last along b, 90° apart.", "Up to 12 eV, the mean ε₂, smoothed by 0.1 eV, has peaks of 6.8 at 7.9 eV and 3.2 at 10.3 eV.", "Spin–orbit coupling, which is left out, narrows the least direct gap by 0.26 eV, and may move the onsets by as much.", "The onsets share the error of HSE06's gap. In our tests on crystals other than halides to which it gave 4 to 6 eV, HSE06 missed 14 measured band gaps by 0.4 eV on average, nearly always too narrow, and 28 edges of absorption by as much, either way."]}, "run_times": {"this_property": ["HSE06 single point with band energies (9 atoms, 36 k-points, bands at 4 k-points): 5 s on 16 vCPUs (AMD EPYC).", "r²SCAN+rVV10 single point with independent-particle optics (9 atoms, 120 k-points, 60-point k-mesh for the optics, 70 bands, k·p interpolation between the k-points): 42 s on 4 vCPUs (AMD EPYC).", "r²SCAN+rVV10 single point with independent-particle optics (9 atoms, 120 k-points, 1 k-point for the optics, 26 empty bands): 20 s on 4 vCPUs (AMD EPYC).", "Together these used 5.5 vCPU-minutes."]}}